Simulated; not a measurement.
{"formula": "Mg(ClO3)2·6H2O", "space_group": "P2_1/c", "property": "band gap", "method": {"name": "HSE06, without phonons or spin–orbit coupling, but for the values that name the coupling", "program": "dft", "known_error": "In our tests on crystals of molecules or rare-gas atoms, HSE06's gap was 2 to 4.6 eV narrower than our G₀W₀'s and 3.8 narrower than one measured band gap, though 0.3 above one edge of absorption."}, "notes": ["Coordinates of k are in the reciprocal axes of the conventional cell."], "values": {"band_gap_eV": 7.48, "gap_type": "direct", "valence_top_at": "Γ", "conduction_bottom_at": "Γ", "least_direct_gap_eV": 7.48, "band_gap_with_spin_orbit_eV": 7.48}, "structure": {"cell": {"a": 6.281, "b": 6.448, "c": 13.424, "beta": 99.01}, "sites": [["Mg", "2a", 0, 0, 0], ["H", "4e", 0.0702, 0.089, 0.2031], ["H", "4e", 0.1688, 0.6483, 0.3439], ["H", "4e", 0.1758, 0.1651, 0.4214], ["H", "4e", 0.1647, 0.1114, 0.5337], ["H", "4e", 0.3484, 0.7094, 0.5854], ["H", "4e", 0.4161, 0.0266, 0.0786], ["Cl", "4e", 0.4766, 0.5527, 0.8018], ["O", "4e", 0.0412, 0.5716, 0.3553], ["O", "4e", 0.1054, 0.2023, 0.4785], ["O", "4e", 0.3, 0.3985, 0.8073], ["O", "4e", 0.313, 0.5782, 0.5508], ["O", "4e", 0.3205, 0.5417, 0.1447], ["O", "4e", 0.4301, 0.7645, 0.3631]], "relaxed_in": "r²SCAN+rVV10", "starting_structure": "a calculated one from the Materials Project"}, "ground_state": {"method": "r²SCAN+rVV10", "program": "dft", "energy_above_hull_meV_per_atom": 43, "band_gap_eV": 6.2, "magnetic_order": "none"}, "notes_on_the_results": {"notes": ["The conduction bands are as low at the zone-boundary point k = (0.5, 0, 0), to within 0.01 eV.", "Spin–orbit coupling doesn't change the gap in r²SCAN on this structure, and so is taken not to change HSE06's."]}, "run_times": {"this_property": ["HSE06 single point with band energies (54 atoms, 12 k-points, bands at 7 k-points): 40 s on 16 vCPUs (Intel Xeon).", "r²SCAN single point, 2 runs (54 atoms): 5 s (24 k-points) and 8 s (72 k-points) on 16 vCPUs (AMD EPYC).", "r²SCAN single point with band energies, 2 runs (54 atoms, 24 k-points): 8 s (bands at 22 k-points) and 13 s (bands at 56 k-points) on 16 vCPUs (AMD EPYC).", "r²SCAN+SOC single point with band energies (54 atoms, 24 k-points, with a search for the band edges over many further k-points): 26 s on 16 vCPUs (Intel Xeon).", "Together these used 27 vCPU-minutes.", "Of these, the runs added for a study of the band edges with spin–orbit coupling (methods run: r²SCAN, r²SCAN+SOC) used 16 vCPU-minutes.", "A calculation may also rest on runs that weren't added for it."]}}